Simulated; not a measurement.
{"formula": "CuGaAl2", "space_group": "Cmcm", "property": "relaxed structure and formation energy", "method": {"name": "r²SCAN", "program": "dft", "known_error": "On alloys and other crystals with few anions or none in our tests, it missed measured formation enthalpies by 0.05 eV per atom and volumes by 1.5% on average. Its competing phases and elements may have used any of our builds. Put on one zero, their energies agreed within 0.13 meV per atom in nine of ten, but about one magnetic run in fifty ended in another state."}, "notes": ["A learned potential took the relaxation's first steps, and DFT finished it. No distortion of lower symmetry was looked for, except any that an order of spins or orbitals brings, so the crystal may be unstable against one.", "The hull is built from a list of measured and predicted phases of these elements, in the same method. Most of those were relaxed by a learned potential and then loosely by DFT, which in a few left the potential's cell as it was.", "In our tests the cohesive energies of 22 transition metals missed by 0.4 eV per atom on average, and a compound carries its elements' errors in proportion.", "The states at the Fermi level are averaged over about 0.1 eV.", "The formation energy is relative to fcc Cu, α-Ga and fcc Al.", "Our list of phases has no other structure of this formula, so none was compared."], "structure": {"cell": {"a": 3.797, "b": 8.852, "c": 7.416}, "sites": [["Cu", "4c", 0, 0.231, 0.25], ["Ga", "4c", 0, 0.9435, 0.25], ["Al", "8f", 0, 0.3563, 0.5529]], "relaxed_in": "r²SCAN", "before_relaxation": {"source": "a calculated one from the Alexandria database", "space_group": "Cmcm", "cell": {"a": 3.741, "b": 9.315, "c": 7.397}, "sites": [["Cu", "4c", 0, 0.2324, 0.25], ["Ga", "4c", 0, 0.9473, 0.25], ["Al", "8f", 0, 0.3599, 0.5494]]}}, "values": {"formation_energy_eV_per_atom": -0.026, "energy_above_hull_meV_per_atom": 133, "cohesive_energy_eV_per_atom": 3.5, "band_gap_eV": 0.0, "states_at_fermi_level_per_eV_per_atom": 0.34, "unenhanced_sommerfeld_coefficient_mJ_per_K2_per_mol_of_atoms": 0.81, "density_g_per_cm3": 4.99, "volume_Å3_per_atom": 15.58, "magnetic_order": "none", "dimensions_of_bonding": 3, "is_polar": false, "nearest_neighbours_Å": {"Cu–Al": 2.51, "Cu–Ga": 2.54}, "neighbours": {"Cu": "6 Al (2 at 2.51 and 4 at 2.52 Å) and 3 Ga (1 at 2.54 and 2 at 2.67 Å)", "Ga": "3 Cu (1 at 2.54 and 2 at 2.67 Å) and 10 Al (4 at 2.98, 2 at 3.03 and 4 at 3.04 Å)", "Al": "3 Cu (1 at 2.51 and 2 at 2.52 Å), 4 Al (1 at 2.66, 2 at 2.79 and 1 at 2.92 Å) and 5 Ga (2 at 2.98, 1 at 3.03 and 2 at 3.04 Å)"}, "shortest_distances_of_other_pairs_Å": {"Cu–Cu": 3.8, "Ga–Ga": 3.8}, "lowest_mixture_of_other_formulas": [{"formula": "CuAl2", "space_group": "Fm-3m", "share_of_atoms": 0.75, "formation_energy_eV_per_atom": -0.211, "structure_is_from": "the Materials Project"}, {"formula": "Ga", "share_of_atoms": 0.25}], "energy_above_that_mixture_meV_per_atom": 133}, "notes_on_the_results": {"notes": ["No moments survive from a start with parallel spins."]}, "run_times": {"relaxation_and_ground_state": ["The learned potential PET-MAD, first guess at the structure, which DFT may not use (8 atoms): 13 s on 4 vCPUs (AMD EPYC).", "r²SCAN single point, 4 runs (8 atoms): from 8 s (240 k-points, light settings) to 27 s (800 k-points) on 4 vCPUs (Intel Xeon), summing to 55 s.", "r²SCAN relaxation, 2 runs (8 atoms): 7 s (375 k-points, 6 steps) and 12 s (800 k-points, 4 steps) on 16 vCPUs (Intel Xeon).", "r²SCAN single point with band energies (8 atoms, 432 k-points, bands at 292 k-points): 12 s on 16 vCPUs (Intel Xeon).", "Together these used 13 vCPU-minutes."]}}